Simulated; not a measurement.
{"formula": "TiRh", "space_group": "P4/mmm", "property": "relaxed structure and ground state", "method": {"name": "r²SCAN+D4", "program": "dft", "in_general": "The crystal is relaxed with density functional theory in a plane-wave PAW code, using r²SCAN+D4, with spin. That is r²SCAN, a meta-GGA functional, with the D4 correction for dispersion forces. DFT starts from a learned potential's guess (PET-MAD or PET-OMat) where that lies near the starting structure, and from the starting structure too where the guess goes far. A few collinear magnetic orders are tried wherever a moment survives, and the relaxation keeps the starting symmetry unless such an order lowers it. All this is at 0 K, for perfectly ordered crystals, without zero-point energy, spin–orbit coupling or a Hubbard U. D4 adds an attraction between pairs of atoms, whose strength goes by their elements, their numbers of neighbours and their estimated charges, and a term for triples. For many elements the pairs' strength can change abruptly with the number of neighbours, which put steps of up to 40 meV per atom in the energies of their measured crystals as we scaled the cells. Such steps turned up with Be, Na, Mg, K, Ca, Cr, Mn, Fe, Co, Ni, Rb, Sr, Tc, Ru, Pd, In, Sn, Cs, Ba, Eu, Re, Os, Tl and Pb, though seldom with some of them. Smaller ones, of up to about 7 meV per atom, also turned up with some of the other elements, most often Mo and W."}, "values": {"volume_Å3_per_atom": 14.61, "density_g_per_cm3": 8.57, "formation_energy_eV_per_atom": -0.778, "band_gap_eV": 0.0, "magnetic_order": "antiferromagnetic", "net_spin_moment_μB_per_formula_unit": 0.0, "largest_atomic_spin_moment_μB": 0.27}, "structure": {"cell": {"a": 2.938, "c": 3.385}, "sites": [["Ti", "1a", 0, 0, 0], ["Rh", "1d", 0.5, 0.5, 0.5]], "relaxed_in": "r²SCAN+D4", "starting_structure": "a calculated one from the Materials Project", "before_relaxation": {"space_group": "P4/mmm", "cell": {"a": 2.941, "c": 3.411}, "sites": [["Ti", "1a", 0, 0, 0], ["Rh", "1d", 0.5, 0.5, 0.5]]}}, "notes_on_the_results": {"notes": ["Relaxed TiRh: space group P4/mmm, 2 atoms in the primitive cell, 14.61 Å³ per atom, 8.57 g/cm³", "Neighbours: Ti has 8 Rh at 2.68 Å and 6 Ti (4 at 2.94 and 2 at 3.39 Å). Rh has 8 Ti at 2.68 Å and 4 Rh at 2.94 Å [cuboctahedron].", "Formation energy: −0.778 eV per atom, from ω-Ti (space group P6/mmm; r²SCAN+D4 puts this form 18 meV per atom lower than hcp Ti) and fcc Rh (space group Fm-3m).", "Magnetism: undecided, since the lowest states are too close to rank with confidence. The results here are for one of them, which is antiferromagnetic, with no net moment. Spins are parallel out to 2.94 Å, and opposed in all of the Ti–Ti pairs at 3.39 Å and in none at 4.15 Å. The spins form alternating (001) layers, 3.4 Å apart. The moments within atomic spheres, whose radii are about 0.4 of each atom's shortest bond and so grow with it, are Ti ±0.27 μB. DFT often gives a metal weak moments that the real one lacks, so these may not be real.", "This is the lowest state found from seven collinear starts. On the structure relaxed from parallel spins, rougher runs with fewer k-points give the states these energies in meV per Ti, by the share of Ti–Ti pairs that are opposed: this order (all at 3.38 Å), −2.0; no moments, 0. With each relaxed and with the full k-points, this state lies 1.9 meV per Ti below the state without moments.", "Band gap (r²SCAN+D4): none, so it is a metal. The density of states at the Fermi level, averaged over about 0.1 eV, is 1.12 per eV per atom."]}, "run_times": {"this_calculation": ["r²SCAN+D4 single point, 10 runs: from 4 s (2 atoms, 288 k-points, spin-polarised) to 9 s (4 atoms, 1,000 k-points, spin-polarised, light settings) on 4 vCPUs, summing to 60 s.", "r²SCAN+D4 relaxation, 2 runs (2 atoms): 8 s (2,880 k-points, 6 steps) and 13 s (7,220 k-points, 5 steps) on 4 vCPUs.", "r²SCAN+D4 relaxation, 3 runs (spin-polarised): from 7 s (2 atoms, 7,220 k-points, 4 steps) to 23 s (4 atoms, 3,610 k-points, 5 steps) on 16 vCPUs, summing to 39 s.", "r²SCAN+D4 single point with band energies (4 atoms, 3,610 k-points, bands at 325 k-points, spin-polarised): 12 s on 16 vCPUs (AMD EPYC).", "Together these used 19 vCPU-minutes."]}}